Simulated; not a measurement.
{"formula": "Y4Ag3Zn", "space_group": "Pmm2", "property": "magnetic ground state among collinear orders", "method": {"name": "r²SCAN", "program": "dft", "known_error": "On metals with no moment on V to Ni or in an f shell in our tests, it told rightly whether a magnet has a net moment or is an antiferromagnet in 4 of 7, gave moments to 7 of 18 that have no magnetic order, and made weak magnets' moments several times too large. Its competing phases and elements may have used any of our builds. Put on one zero, their energies agreed within 0.13 meV per atom in nine of ten, but about one magnetic run in fifty ended in another state."}, "notes": ["The moments are spins alone, and a site's is that within a sphere whose radius is about 0.4 of its atom's shortest bond.", "A label such as Y1 counts that element's sites, in the structure's order.", "The polarisation is averaged over about 0.1 eV."], "caution": "Some of these results are doubtful; see the notes after them.", "values": {"magnetic_order": "ferromagnetic", "kind_of_order_is_decided_in_this_method": false, "net_moment_μB_per_formula_unit": 0.21, "magnetisation_T": 0.012, "site_moments_μB": {"Y1": 0.09, "Y2": -0.04, "Y3": -0.04, "Y4": 0.06}, "spin_polarisation_at_fermi_level_percent": 3, "list_of_orders": [{"order": "parallel spins", "energy_meV_per_magnetic_atom": 0}, {"order": "no moments", "energy_meV_per_magnetic_atom": 5.7}]}, "structure": {"cell": {"a": 3.734, "b": 4.707, "c": 11.087}, "sites": [["Y", "1a", 0, 0, 0], ["Y", "1b", 0, 0.5, 0.2838], ["Y", "1c", 0.5, 0, 0.5001], ["Y", "1d", 0.5, 0.5, 0.7876], ["Ag", "1a", 0, 0, 0.7207], ["Ag", "1b", 0, 0.5, 0.5626], ["Ag", "1c", 0.5, 0, 0.2172], ["Zn", "1d", 0.5, 0.5, 0.0649]], "relaxed_in": "r²SCAN", "starting_structure": "a calculated one from the Alexandria database"}, "ground_state": {"method": "r²SCAN", "program": "dft", "energy_above_hull_meV_per_atom": 41}, "notes_on_the_results": {"notes": ["By their coarse meshes of k-points, the list's energies can be several meV off.", "Another structure of this formula, one from Alexandria in space group P4/mmm, lies 40 meV per atom below the crystal.", "The magnetic order is undecided, since a rougher run with opposed spins, which are slight within the atomic spheres, ended near or below parallel spins and wasn't followed up. The values are for the lowest of the other states. DFT often gives a metal weak moments that the real one lacks, so this one's may not be real.", "No state is clearly lower than this one, of those found from seven collinear starts. The list's distances and energies, per magnetic atom, are from rougher runs with fewer k-points, on the structure relaxed from parallel spins. With the two compared states relaxed and with the full k-points, the best other state lies 4.7 meV per magnetic atom higher. One rougher run, whose opposed spins are slight within the atomic spheres, ended 1.6 meV per magnetic atom above parallel spins, and isn't counted among the other states. So parallel spins may lead by less or not at all. The atoms that count as magnetic here are half of the Y."]}}